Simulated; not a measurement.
{"formula": "Hf2ZrPd", "space_group": "P4/mmm", "property": "optical response and colour of a metal", "method": {"name": "r²SCAN", "program": "dft", "known_error": "In our tests on 21 metals, its reflectance near 633 nm missed the measured one by 4 percentage points in the median, but by 19 to 28 in copper, TiN and AuAl₂, and in an earlier test by 38 in VN."}, "notes": ["The spectrum is that of independent particles, without local fields or spin–orbit coupling. The free electrons' damping isn't calculated, but taken as 0.1 eV. The transitions between bands are smeared by 0.1 eV, and their lifetimes, which would smooth peaks and dips, are left out.", "A reflectance is a flat surface's at normal incidence, and the colour is that of its mirror reflection in daylight. They and ε are means over polarisations. The film is free-standing and has that mean ε, and the sunlight is AM1.5G. The sphere is far smaller than the wavelength, and a value for a range is a mean over photon energy.", "The lowest plasmon is taken as the first energy at which ε₁ rises through zero with an ε₂ under 2, or under 5 if that zero is sharp. The strongest peak of energy loss can lie far higher. Over 8 eV ε₁ often grazes zero, so the plasmon can be many eV wide, and another zero could have counted. Its energy hasn't been tested against measurement."], "values": {"unscreened_plasma_energy_of_free_electrons_eV": 4.07, "least_unscreened_plasma_energy_over_polarisations_eV": 3.83, "polarisation_of_plasmon_and_onset": "none, as they are those of the mean ε", "lowest_plasmon_eV": 15.56, "interband_onset_eV": null, "reflectance_percent": {"450 nm": 55, "550 nm": 63, "633 nm": 67, "650 nm": 67}, "permittivity_at_633_nm": {"ε1": -12, "ε2": 26}, "interband_ε2": {"0.5 eV": 85, "0.75 eV": 63, "1 eV": 41, "1.25 eV": 27, "1.5 eV": 37, "2 eV": 24, "3 eV": 12, "5 eV": 12}, "plasmonic_quality_−ε1/ε2_at_633_nm": 0.46, "colour_CIELAB": {"L*": 83, "a*": 1, "b*": 7, "C*": 7}, "sunlight_absorbed_by_an_opaque_piece_percent": 36, "daylight_through_a_10_nm_film_percent": 22, "width_of_hyperbolic_range_eV": 0.0, "absorption_of_a_small_sphere_in_water_um2_per_um3": {"400 to 700 nm": 17, "700 to 1350 nm": 4.0}, "mean_interband_ε2_from_800_to_2500_nm": 47}, "structure": {"cell": {"a": 3.27, "c": 7.551}, "sites": [["Hf", "2g", 0, 0, 0.2757], ["Zr", "1c", 0.5, 0.5, 0], ["Pd", "1d", 0.5, 0.5, 0.5]], "relaxed_in": "r²SCAN", "starting_structure": "a calculated one from the Alexandria database"}, "ground_state": {"method": "r²SCAN", "program": "dft", "energy_above_hull_meV_per_atom": 47, "magnetic_order": "none"}, "notes_on_the_results": {"notes": ["The free electrons' plasma energy is 4.07 eV (4.2 across c and 3.8 along c). The mean ε₁ first rises through zero at 1.30 eV, but with an ε₂ of 28 that is too damped to count as a plasmon. The lowest zero that is sharp, or has little loss, is the plasmon at 15.56 eV.", "Up to 8 eV, the mean ε₂ of the transitions between bands has local peaks of 39 at 1.6 eV and 12 at 4.9 eV. It is already over 1 at 0.3 eV, the lowest energy that is looked at, so no onset is given. A clear window, in which it stays under 1 just above the plasmon, is looked for only where the plasmon lies under 5 eV.", "At 633 nm, depending on the polarisation, it reflects 69% across c and 63% along c, a contrast of 6 points.", "Between 0.5 and 5 eV, a small sphere of it in water absorbs with its most prominent peak at 3.96 eV, where its cross-section for each volume is 46 μm² per μm³ and ε is −1.1 + 7.8i for the polarisation that absorbs most. The sphere's plasmon needs ε₁ near −3.5 and a small ε₂.", "From 1.25 eV to 1.58 eV, ε₁ is negative for one polarisation and positive for another, and that is the widest of several such stretches. But to count as hyperbolic it has to be larger in size than ε₂ in both, and no such range is 0.05 eV wide. Within that stretch it comes nearest at 1.33 eV, where ε is 5.9 + 29i across c and −5.8 + 28i along c."]}, "run_times": {"this_property": ["r²SCAN single point with independent-particle optics (4 atoms, 726 k-points, 363-point k-mesh for the optics, 86 bands, k·p interpolation between the k-points): 48 s on 4 vCPUs (AMD EPYC)."]}}